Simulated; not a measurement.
{"material": "amorphous SiO₂/largely crystalline HfO₂ with an oxide layer of 50% Lu and 50% Mo", "family": "dipole layers between amorphous silica and largely crystalline hafnia", "design": {"dopant": "Lu", "codopant": "Mo", "share": 50}, "added_cations_1e14_per_cm2": {"Lu": 3.63, "Mo": 3.63}, "method": "Learned potentials made this structure. NEP89 quenched the two films, and PET-MAD relaxed them, and then, with every mass set to 25 u, melted the middle of the stack at 5000 K, held it at 3200 K for 4.5 ps, cooled it to 1400 K in 9 ps and then to 100 K, and relaxed it. r²SCAN at 500 eV (PAW, Γ point, dipole correction) then relaxed it for up to 12 steps, towards 0.12 eV/Å. Atoms tagged 0 stayed where the potentials put them, and those tagged 2 moved as one body. The undoped stacks' and crystalline oxides' values were calculated beforehand in the DFT code, with the same PAW files. A threshold shift is the vacuum step of a blank, which is the same stack with a layer of HfO₂, less this stack's.", "check_against_measurements": "This method missed its check: for six elements, differences between mean shifts were 0.32 V off, where 0.25 was allowed and predicting no change gives 0.44. That supports a large change's direction, and not its size. The other quantities are unchecked. No measured shift was compared for Lu. No measured shift was compared for Mo.", "limits": "There is no silicon channel, gate metal or fixed charge, and the layer was put at the interface by hand. The potentials have no explicit long-range electrostatics. PET-MAD's energies favour large dipoles more than r²SCAN's do, so it probably exaggerates differences between layers. The slab's free faces can set its gap. The melt's height is fixed by an assumed volume for each oxide, which the added thickness mostly repeats.", "note": "This is one small glass. Its step scatters from glass to glass by 0.6 to 1.2 V, depending on the layer, so only the mean of many is a prediction. A state's shares are as the DFT code divides it among the atoms, and another division would give other shares.", "zero_of_the_shifts": "The blank only adds HfO₂ to HfO₂, which should shift nothing, yet its vacuum step lies 0.26 ± 0.05 V from that of the stack with no layer, for an unknown cause. So the zero of these shifts is unsure by about that much, and those from the blank were mostly more negative than the measured ones. This layer's mean shift is negative from the blank and positive from the stack with no layer, so the calculation doesn't show which way it moves a threshold.", "threshold_shift_of_all_cells_V": {"mean": -0.122, "standard_error": 0.081, "cells": 127, "mean_from_the_stack_with_no_layer": 0.147}, "r2SCAN": {"vacuum_step_hafnia_less_silica_eV": -0.538, "slab_gap_eV": 2.321, "highest_filled_state_shares": {"O": 0.95, "Si": 0.0, "Hf": 0.05, "Mo": 0.0, "Lu": 0.0}, "lowest_empty_state_shares": {"O": 0.39, "Si": 0.0, "Hf": 0.02, "Mo": 0.57, "Lu": 0.02}, "threshold_shift_V": -0.845, "largest_force_left_eV_per_angstrom": 0.103, "dopants": {"Lu": {"effective_coordination_number": 5.22, "oxygen_bond_angstrom": 2.207, "share_of_its_oxygens_on_Si": 0.24, "share_of_its_oxygens_on_Hf": 0.43}, "Mo": {"effective_coordination_number": 4.02, "oxygen_bond_angstrom": 1.788, "share_of_its_oxygens_on_Si": 0.0, "share_of_its_oxygens_on_Hf": 0.5}}, "Si_O_Si_bridges": 46, "oxygens_on_one_Si": 4, "O_O_bonds": 0}, "structure_from_the_learned_potentials": {"cell_angstrom": [10.5, 10.5, 30.0], "elements": "O O O O O O O O Si O Si O O O Si O Si O O Si O Si O O Si Si Si O O O Si O O O Si O Si O O O Si O O O O O O O O Si Si Si Si O Si O O O O Si O O Si O Si O Si O O O Si Si Hf O O Hf Hf O O O O Hf O O O O O Hf O Hf O O O O Hf O O Hf O Hf O Hf O O O O O O Hf O O O O Hf Hf Hf O Hf O O Hf O O O Hf O Hf O O O Hf Hf O O Hf O Hf O O O Hf O Hf O Mo O Mo Lu O Mo Mo O Lu O O O O Lu O O O O O O O O O Lu O O", "tags": "00101010110110110010100000011110010101010110100010100010111100111010101121212222121221211112112121121212221122221211212211212212212211211112121111111111111111111111111111", "positions_angstrom": [[5.346, 7.885, 5.498], [6.791, 5.822, 5.899], [8.37, 10.266, 10.277], [0.037, 2.566, 6.714], [10.105, 8.578, 11.026], [3.437, 4.273, 8.133], [8.605, 5.682, 11.934], [1.665, 0.792, 5.746], [3.696, 9.032, 11.281], [5.888, 0.495, 9.915], [1.586, 2.216, 6.508], [7.22, 4.771, 9.86], [9.11, 10.378, 12.76], [2.336, 8.826, 7.245], [7.111, 10.184, 9.271], [1.746, 3.293, 10.018], [7.77, 0.373, 6.347], [4.191, 5.452, 5.875], [6.505, 4.268, 12.415], [1.474, 7.513, 7.721], [5.472, 1.885, 12.077], [8.383, 5.905, 6.168], [7.542, 0.557, 7.942], [5.347, 9.317, 7.695], [9.937, 8.491, 5.958], [5.214, 8.133, 8.809], [2.143, 9.734, 5.884], [0.175, 3.955, 12.075], [4.837, 8.628, 12.352], [4.047, 8.302, 9.866], [9.505, 1.455, 12.51], [5.153, 6.782, 7.894], [8.458, 3.424, 8.034], [2.289, 2.45, 12.545], [2.932, 2.97, 8.948], [3.655, 0.149, 11.171], [5.375, 6.476, 6.297], [7.566, 8.492, 12.156], [8.534, 5.994, 7.794], [2.196, 8.547, 11.626], [9.028, 3.075, 6.536], [6.841, 2.633, 14.329], [9.852, 4.983, 9.792], [8.937, 9.77, 6.048], [0.719, 6.374, 11.602], [9.098, 7.178, 5.422], [3.725, 9.862, 5.442], [1.899, 6.135, 6.941], [8.134, 2.214, 12.07], [8.52, 4.809, 8.904], [8.772, 9.335, 11.532], [2.922, 4.879, 6.702], [5.168, 9.394, 6.066], [10.449, 7.977, 7.413], [6.185, 7.719, 12.521], [0.84, 8.941, 5.179], [6.707, 8.565, 9.404], [0.151, 1.541, 11.378], [9.962, 1.806, 14.042], [1.194, 2.826, 11.462], [6.382, 10.398, 5.633], [2.355, 1.893, 7.895], [0.998, 7.772, 10.855], [4.161, 2.396, 9.812], [6.714, 2.664, 12.72], [8.192, 1.866, 5.839], [4.775, 1.254, 10.761], [2.261, 3.598, 5.91], [1.476, 7.417, 9.34], [8.988, 4.465, 5.684], [10.082, 5.271, 11.378], [7.113, 5.354, 11.351], [3.931, 2.396, 24.396], [4.097, 8.94, 15.48], [2.642, 4.15, 24.766], [5.348, 7.916, 19.436], [1.265, 4.148, 23.296], [0.143, 9.399, 22.999], [7.923, 5.892, 22.805], [7.918, 9.394, 22.804], [1.53, 0.399, 21.068], [3.928, 9.396, 24.396], [4.102, 5.018, 19.929], [5.396, 5.898, 22.998], [5.082, 7.647, 24.817], [6.752, 4.087, 21.117], [2.669, 9.397, 22.813], [0.636, 0.635, 19.326], [9.05, 7.432, 20.516], [0.407, 3.952, 19.526], [1.22, 5.817, 19.156], [7.887, 7.645, 24.757], [7.116, 0.632, 21.117], [4.097, 0.331, 17.206], [1.265, 7.65, 23.297], [9.218, 9.82, 15.841], [2.637, 0.647, 24.767], [2.863, 9.319, 20.795], [1.557, 0.571, 17.347], [3.933, 5.896, 24.394], [9.646, 9.786, 19.497], [6.516, 4.148, 23.291], [1.728, 2.456, 19.045], [10.328, 7.649, 24.821], [5.084, 4.147, 24.818], [2.639, 7.65, 24.769], [7.236, 4.222, 17.643], [1.394, 4.295, 21.211], [9.176, 9.396, 24.388], [2.673, 5.9, 22.812], [0.146, 2.399, 23.0], [5.392, 9.399, 23.001], [7.342, 1.877, 18.875], [9.178, 2.398, 24.389], [2.944, 2.141, 17.553], [2.747, 9.2, 17.226], [5.079, 0.648, 24.82], [5.179, 4.476, 18.416], [7.886, 0.65, 24.753], [10.326, 0.648, 24.817], [8.048, 9.294, 20.648], [4.777, 2.434, 18.524], [7.889, 4.15, 24.766], [6.647, 7.754, 21.172], [6.509, 0.649, 23.288], [7.92, 2.406, 22.805], [5.863, 0.64, 18.599], [0.148, 5.9, 23.004], [10.33, 4.146, 24.819], [5.098, 5.236, 16.419], [1.263, 0.648, 23.295], [9.178, 5.896, 24.391], [6.834, 9.29, 18.988], [10.102, 7.633, 14.248], [6.512, 7.648, 23.287], [1.421, 7.703, 21.129], [2.582, 5.928, 20.718], [3.942, 7.575, 20.812], [1.79, 9.231, 19.055], [2.671, 2.395, 22.814], [7.703, 5.904, 20.657], [5.393, 2.399, 23.0], [7.984, 2.497, 20.609], [9.902, 2.094, 20.063], [5.02, 10.428, 15.315], [3.278, 4.215, 17.571], [3.336, 4.7, 15.682], [1.686, 1.562, 14.273], [4.488, 10.041, 19.832], [8.758, 4.961, 17.11], [0.106, 8.845, 15.303], [2.313, 6.022, 15.476], [6.346, 5.045, 14.65], [1.347, 9.904, 14.57], [10.137, 3.88, 17.457], [4.226, 4.443, 14.186], [3.916, 1.048, 14.586], [0.141, 7.683, 19.16], [8.439, 5.139, 15.387], [9.018, 4.512, 20.004], [2.376, 2.97, 15.713], [6.357, 6.171, 19.112], [6.435, 0.55, 16.558], [6.377, 10.237, 14.18], [6.087, 6.577, 11.335], [6.261, 6.952, 13.912], [9.122, 6.54, 17.8], [7.991, 0.874, 15.061], [3.992, 7.91, 17.989], [0.955, 8.188, 16.807]]}, "structure_after_r2SCAN": {"cell_angstrom": [10.5, 10.5, 30.0], "elements": "O O O O O O O O Si O Si O O O Si O Si O O Si O Si O O Si Si Si O O O Si O O O Si O Si O O O Si O O O O O O O O Si Si Si Si O Si O O O O Si O O Si O Si O Si O O O Si Si Hf O O Hf Hf O O O O Hf O O O O O Hf O Hf O O O O Hf O O Hf O Hf O Hf O O O O O O Hf O O O O Hf Hf Hf O Hf O O Hf O O O Hf O Hf O O O Hf Hf O O Hf O Hf O O O Hf O Hf O Mo O Mo Lu O Mo Mo O Lu O O O O Lu O O O O O O O O O Lu O O", "tags": "00101010110110110010100000011110010101010110100010100010111100111010101121212222121221211112112121121212221122221211212211212212212211211112121111111111111111111111111111", "positions_angstrom": [[5.346, 7.885, 5.498], [6.791, 5.822, 5.899], [8.443, 10.236, 10.259], [0.037, 2.566, 6.714], [10.143, 8.528, 11.04], [3.437, 4.273, 8.133], [8.678, 5.744, 11.906], [1.665, 0.792, 5.746], [3.753, 9.025, 11.325], [5.97, 0.531, 9.963], [1.586, 2.216, 6.508], [7.251, 4.764, 9.896], [9.206, 10.347, 12.764], [2.336, 8.826, 7.245], [7.15, 10.185, 9.29], [1.765, 3.296, 10.03], [7.77, 0.373, 6.347], [4.191, 5.452, 5.875], [6.632, 4.292, 12.482], [1.474, 7.513, 7.721], [5.516, 1.957, 12.092], [8.383, 5.905, 6.168], [7.542, 0.557, 7.942], [5.347, 9.317, 7.695], [9.937, 8.491, 5.958], [5.214, 8.133, 8.809], [2.143, 9.734, 5.884], [0.174, 3.952, 12.063], [4.872, 8.587, 12.405], [4.084, 8.304, 9.898], [9.575, 1.427, 12.544], [5.153, 6.782, 7.894], [8.458, 3.424, 8.034], [2.307, 2.499, 12.579], [2.932, 2.97, 8.948], [3.748, 0.144, 11.228], [5.375, 6.476, 6.297], [7.586, 8.529, 12.152], [8.534, 5.994, 7.794], [2.239, 8.553, 11.638], [9.028, 3.075, 6.536], [6.917, 2.666, 14.384], [9.875, 4.979, 9.763], [8.937, 9.77, 6.048], [0.808, 6.338, 11.565], [9.098, 7.178, 5.422], [3.725, 9.862, 5.442], [1.899, 6.135, 6.941], [8.177, 2.16, 12.133], [8.52, 4.809, 8.904], [8.83, 9.322, 11.537], [2.922, 4.879, 6.702], [5.168, 9.394, 6.066], [10.449, 7.977, 7.413], [6.243, 7.711, 12.562], [0.84, 8.941, 5.179], [6.712, 8.575, 9.393], [0.19, 1.542, 11.383], [10.041, 1.794, 14.066], [1.213, 2.831, 11.477], [6.382, 10.398, 5.633], [2.355, 1.893, 7.895], [1.056, 7.763, 10.862], [4.16, 2.368, 9.807], [6.778, 2.682, 12.772], [8.192, 1.866, 5.839], [4.829, 1.277, 10.788], [2.261, 3.598, 5.91], [1.511, 7.433, 9.334], [8.988, 4.465, 5.684], [10.133, 5.275, 11.345], [7.178, 5.37, 11.384], [4.114, 2.475, 24.591], [4.163, 9.074, 15.588], [2.825, 4.228, 24.961], [5.511, 8.017, 19.596], [1.449, 4.227, 23.491], [0.326, 9.477, 23.195], [8.106, 5.97, 23.001], [8.101, 9.472, 23.0], [1.692, 0.491, 21.249], [4.111, 9.475, 24.592], [4.217, 5.094, 20.038], [5.58, 5.976, 23.193], [5.265, 7.725, 25.012], [6.91, 4.178, 21.324], [2.852, 9.475, 23.009], [0.796, 0.737, 19.516], [9.182, 7.508, 20.656], [0.545, 4.052, 19.717], [1.375, 5.904, 19.342], [8.07, 7.724, 24.953], [7.305, 0.711, 21.325], [4.214, 0.439, 17.337], [1.448, 7.728, 23.493], [9.36, 9.884, 15.913], [2.82, 0.725, 24.963], [3.014, 9.408, 20.981], [1.679, 0.665, 17.503], [4.116, 5.975, 24.589], [9.81, 9.877, 19.698], [6.7, 4.227, 23.486], [1.866, 2.572, 19.19], [10.511, 7.728, 25.016], [5.267, 4.226, 25.014], [2.822, 7.728, 24.964], [7.378, 4.344, 17.797], [1.54, 4.379, 21.393], [9.359, 9.475, 24.584], [2.856, 5.979, 23.008], [0.329, 2.478, 23.195], [5.575, 9.478, 23.196], [7.404, 2.005, 19.096], [9.361, 2.476, 24.585], [3.043, 2.27, 17.672], [2.904, 9.293, 17.405], [5.262, 0.727, 25.016], [5.297, 4.58, 18.52], [8.069, 0.728, 24.949], [10.509, 0.726, 25.013], [8.199, 9.386, 20.829], [4.893, 2.543, 18.587], [8.072, 4.229, 24.962], [6.797, 7.85, 21.35], [6.692, 0.727, 23.484], [8.103, 2.484, 23.001], [5.976, 0.74, 18.728], [0.332, 5.978, 23.2], [10.514, 4.225, 25.015], [5.243, 5.316, 16.506], [1.446, 0.727, 23.491], [9.361, 5.974, 24.587], [6.983, 9.414, 19.168], [10.321, 7.719, 14.351], [6.695, 7.727, 23.483], [1.58, 7.791, 21.31], [2.736, 6.009, 20.899], [4.093, 7.665, 20.947], [1.955, 9.32, 19.226], [2.854, 2.473, 23.009], [7.828, 5.988, 20.843], [5.577, 2.478, 23.196], [8.13, 2.588, 20.806], [10.04, 2.186, 20.22], [5.106, 10.547, 15.458], [3.394, 4.34, 17.664], [3.482, 4.787, 15.76], [1.801, 1.672, 14.369], [4.615, 10.151, 19.976], [8.911, 5.056, 17.255], [0.288, 8.938, 15.416], [2.502, 6.13, 15.49], [6.51, 5.053, 14.757], [1.484, 10.025, 14.658], [10.282, 3.979, 17.632], [4.399, 4.46, 14.292], [4.02, 1.196, 14.731], [0.288, 7.772, 19.329], [8.598, 5.168, 15.518], [9.151, 4.61, 20.174], [2.455, 3.098, 15.817], [6.48, 6.252, 19.294], [6.566, 0.634, 16.671], [6.44, 10.3, 14.291], [6.136, 6.577, 11.372], [6.399, 6.953, 13.951], [9.3, 6.648, 17.909], [8.089, 0.89, 15.112], [4.19, 8.017, 18.116], [1.133, 8.284, 16.919]]}, "run_times": ["melt and quench of 2 cells with the learned potential PET-MAD, 64 runs (170 atoms): 2,502 to 6,261 s each on 4 vCPUs (AMD EPYC, Intel Xeon).", "r²SCAN relaxation, 128 runs (170 atoms): 121 to 1,230 s each on 16 vCPUs (AMD EPYC, Intel Xeon).", "HSE06 single point, 4 runs (170 atoms): 420 to 879 s each on 16 vCPUs (AMD EPYC)."]}